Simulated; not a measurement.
{"formula": "Li15MgCd4", "space_group": "P4/mmm", "property": "Bader charges", "method": {"name": "r²SCAN, with Bader's analysis of the density", "program": "our DFT code", "known_error": "In our tests on over 100 crystals, our DFT code's and VASP's mean charges of an element differed by 0.01 e in the median, and by about 0.3 e at most, in perchlorates, where our DFT code's match a calculation with all the electrons."}, "notes": ["Sites are numbered by element in the order of the structure's list, and are given only where an element's atoms differ by 0.05 e or more.", "A Bader charge is not an oxidation state: in a salt it's usually smaller, and in an alloy it also counts how the atoms share the space.", "Our own script averages the atoms' charges, and gives any maximum of the density on a bond between two like atoms of a non-metal or metalloid to those atoms.", "Electrons between the atoms, as in an electride, count as an atom's unless the density has a maximum there."], "caution": "The crystal's structure or ground state is in some doubt; see the notes after the results.", "structure": {"cell": {"a": 4.271, "c": 20.689}, "sites": [["Li", "1a", 0, 0, 0], ["Li", "2e", 0, 0.5, 0.5], ["Li", "2g", 0, 0, 0.2058], ["Li", "2g", 0, 0, 0.4017], ["Li", "4i", 0, 0.5, 0.108], ["Li", "4i", 0, 0.5, 0.3037], ["Mg", "1c", 0.5, 0.5, 0], ["Cd", "2h", 0.5, 0.5, 0.2053], ["Cd", "2h", 0.5, 0.5, 0.4014]], "relaxed_in": "r²SCAN", "starting_structure": "a calculated one from the Alexandria database"}, "values": {"mean_charges_e": {"Li": 0.84, "Mg": -2.24, "Cd": -2.52}, "charges_of_unlike_sites_e": {"Cd1": -2.6, "Cd2": -2.44}, "mean_basin_volumes_Å3": {"Li": 4.3, "Mg": 63.4, "Cd": 61.2}, "electrons_outside_the_atoms_per_formula_unit": 0.26}, "ground_state": {"method": "r²SCAN", "program": "our DFT code", "energy_above_hull_meV_per_atom": 15, "magnetic_order": "ferromagnetic", "kind_of_order_is_decided_in_this_method": false}, "notes_on_the_results": {"notes": ["The density has maxima away from the nuclei, whose 0.26 electrons per formula unit belong to no atom.", "The remaining notes are on the crystal's structure and ground state.", "The magnetic order is undecided, since the lowest states are too close to rank with confidence. DFT often gives a metal weak moments that the real one lacks, so this one's may not be real."]}, "run_times": {"this_property": ["Our DFT code, r²SCAN single point with Bader charges (20 atoms, 576 k-points, spin-polarised): 2.6 min on 16 vCPUs (Intel Xeon)."]}}